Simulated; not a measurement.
{"film": "amorphous In–Ga–Zn oxide (In:Ga:Zn = 3:2:1)", "defect": "one added H", "series": "Added H atoms in amorphous In–Ga–Zn oxide (In:Ga:Zn = 3:2:1), from site to site", "method": "Plane-wave PAW DFT in our DFT code, at the one k-point (¼, ¼, ¼) and at the film's own fixed lattice. r²SCAN found the structures, with the middle of a smooth cutoff at 330 eV in the searches and then at 540 eV. HSE06, DD-PBE0 and HISS are single points at those structures, at 510 eV. DD-PBE0 has 1/ε∞ = 0.267 of exact exchange, by the film's calculated ε∞, and HISS is a double range-separated hybrid. An even number of electrons was relaxed without spin, and then tested for a lower magnetic state in r²SCAN, but in the hybrids only at saddles with a narrow gap. \"HSE06, relaxed\" is no single point, but has each structure converged again in HSE06. At each charge DFT relaxed starting structures about the site, and for a full shell that stayed there a learned potential proposed more. The lowest form at the site was taken, which needn't be the lowest in the cell. Where hops were searched, it then settled, step by step, into any lower minimum that it reaches with its electrons kept, either over less than 0.2 eV or, if that minimum is no hop away, by a way no higher than its lowest hop. Values are for the settled form unless they say otherwise. H was searched throughout one sphere, of radius 3.5 Å about an O, so its forms lie at different places. At +1 it's a hydroxyl. At −1 it was searched as H⁻ on metal, and separately as a hydroxyl beside two electrons that metals trap within 4.2 Å of the H, and a level takes the lower of those in each method unless it says otherwise. That second search mostly began by drawing two metals together as the O between them made way. It had no learned potential, hops or settling, so how fast its form arises is unknown, and charge 0 wasn't started from it. A formation energy has the Fermi level at the conduction edge, counts O from ½O₂ and H from ½H₂ at rest, and has Kumagai and Oba's correction for a charge's images. A level (q/q′) is the Fermi level at which those charges tie. Levels are counted from the same method's conduction edge in the perfect cell, with its atoms at rest, so a negative one is in the gap and a positive one in the band. That edge is at Γ, from a 2×2×2 mesh. Electrons that spread over more than a quarter of the atoms are the band's, and give no value. Atoms' shares and charges, lengths and harmonic wavenumbers are r²SCAN's. A free energy adds the ideal gas and three modes for each atom that comes or goes, and no other change in the film's vibrations or edges. To see whether the glass itself had relaxed, each full shell's form was undone, with any missing O put back in the best of up to 25 holes. A form one hop away wasn't, and may include such a gain. It's the end of one of the lowest few hops, and others may end lower. In, Ga and Zn count as bonded to O within 2.65, 2.35 and 2.5 Å, and to H within 2.45, 2.2 and 2.25. A bond to O is broken or made if it passes that by 0.15 Å on both sides. Coordinates are in Å from the O, the vacant site, the H or the middle of two H.", "film's_making": "The film is modelled by 8 cubic, periodic and stoichiometric cells of 174 atoms, with no surface and no hydrogen of their own. A learned potential cooled each from a melt, at 10 K/ps from 1,900 to 700 K, at no pressure. r²SCAN relaxed the cells to zero pressure, though a cube keeps a shear stress of about 1 GPa, and aged them: it put a vacancy (neutral, and +2) or a proton at each O, or a hydride beside each metal atom, relaxed, undid that and relaxed again, and kept any form that was over 0.04 eV lower with no O–O or metal–metal bond. A wider search can still find lower ones. A sputtered or ALD film isn't made so, and its structure may differ.", "known_errors": "At 34 sites r²SCAN's search was repeated with twice the effort and another seed. Of their 60 forms, 49 kept their energy within 0.05 eV. Seven came out lower, by up to 0.4 eV (about 30% of r²SCAN's gap), and four higher, by up to 0.75. Forms in five compositions were relaxed again in cells eight times as large, in r²SCAN at the lower cutoff and with no new search. Some bare vacancies then gave their electrons to the band, and fell by 0.4 to 1.5 eV (30% of r²SCAN's gap or more), so the small cell can hold forms that a film wouldn't. They were all three neutral ones whose filled level lay within 0.3 eV of the conduction edge, three of 13 from there to 0.7, and seven of nine at +1 within 0.6, but none of 13 deeper forms. With electrons kept at the defect, 39 levels moved by 0.05 eV (root mean square; 4% of that gap), and 81 formation energies by 0.06, but 20 others, in which more than five atoms move over 0.5 Å, by 0.18 (15%). At the same structures, 16 r²SCAN levels differed in VASP by 0.04 eV, and 40 formation energies by 0.07 (root mean squares; 3 and 5% of the gap). From each method's conduction edge, 29 levels lay on average 0.57 eV higher in r²SCAN than in the RPA with G₀W₀'s edge, and 0.40 higher in HSE06 (19 and 14% of G₀W₀'s gap). DD-PBE0's and HISS's differed from the RPA's by 2 and 5% of it (root mean squares), though their gaps are 17% wider. Those tests were made before the hydroxyl was searched at −1. With about twice the starts its energy stayed within 0.05 eV at 17 of 24 sites, fell at six, by up to 0.3 eV (about 25% of r²SCAN's gap), and rose at one, by 0.4. A site then also starts from the whole cell's other minima, which lowered about one in eight, by a median of 0.3 eV and up to 1.2. Others may be missed by as much. In cells eight times as large, 20 forms with two electrons trapped beside one H were relaxed again too. Five of the nine whose filled level lay over r²SCAN's conduction edge or within 0.3 eV of it gave them to the band, but none of 11 deeper ones. With their electrons kept, their levels moved by 0.05 eV (root mean square; 3% of r²SCAN's gap). With the hydroxyl, 13 r²SCAN levels differed in VASP by 0.02 eV (2% of the gap), and 11 lay on average 0.57 eV over the RPA's, HSE06's 0.36 over, DD-PBE0's 0.04 under and HISS's 0.06 over (19, 12, 1 and 2% of G₀W₀'s gap). The correction for images puts its whole charge at the H, which by a model of two point charges lowers its level by about 0.02 eV.", "lab_check": "We found no measured thermodynamic level or formation energy of this defect in an amorphous film, so those and their trends with composition are unchecked. r²SCAN and HSE06 make H a shallow donor in crystalline ZnO, In₂O₃ and β-Ga₂O₃, as H or muonium is observed to be, while DD-PBE0 and HISS put its (+1/−1) level 0.3 eV under β-Ga₂O₃'s conduction edge. In dense amorphous InGaZnO₄ each method makes the lowest H⁺ stabler than the lowest H⁻ up to the conduction edge, in all eight cells, and in HSE06 no neutral atom was stable at any of 58 sites, as measured carriers and muons imply. A hydroxyl beside two trapped electrons, which was searched after that check, is stabler than the cell's lowest H⁺ at the edge in one of them in DD-PBE0 and HISS, and in none in r²SCAN or HSE06. With no bar set, H⁻'s filled level there (at the 50 or so sites where it stood out from the valence band) was on average 27% shallower in HSE06 than a measured state that grows with H but may be OH's, and 3 to 6% deeper in HISS and DD-PBE0. Five of hydrogen's harmonic wavenumbers in crystalline ZnO and In₂O₃ were 5.3% from measured ones in r²SCAN (root mean square, with the stretches' anharmonicity taken out), which just misses our bar of 5%. HSE06's gap of amorphous InGaZnO₄ is 21% under measured ones, and DD-PBE0's and HISS's are 8 to 9% over.", "cell": {"atoms": "In36 Ga24 Zn12 O102", "side_Å": 13.08, "film's_density_g/cm³": 6.15}, "site": "cell 2, site 170, an O that was chosen at random, apart from its cell's others", "cell's_gap_eV": {"r²SCAN": 1.1, "HSE06": 2.18, "DD-PBE0": 3.04, "HISS": 3.07, "HSE06, relaxed": 2.29}, "calculated_static_permittivity_in_the_correction": 14.0, "charges": [{"charge": "+1", "starting_structures": "59, of which 16 went to another place or bonding", "hydrogen_is": "a hydroxyl", "hydrogen": [{"nearest_O_Å": 0.976, "next_O_Å": 1.97, "between_those_O_Å": 2.87, "nearest_O's_metals": "Ga at 1.90 Å (4 O), In at 2.21 Å (6 O)", "Bader_charge_e": 0.61}], "from_the_chosen_site_Å": 3.1, "film's_change": {"furthest_move": "O by 1.01 Å", "move_over_0.5_Å": "1 O", "bonds_broken": "1 In–O"}, "atoms_within_3.5_Å_xyz": "H 0.00 0.00 0.00; O 0.82 0.53 -0.05; O -1.78 -0.55 -0.61; Ga 1.25 0.83 -1.87; Ga -1.96 1.09 -1.50; In 1.75 0.94 1.91; O -0.37 1.68 -2.28; O -1.82 -0.35 2.32; O -2.03 2.22 -0.03; Ga -2.98 -0.54 0.84; O -0.03 2.18 2.30; O 1.40 -0.94 2.84; Ga -2.02 -1.88 -1.95; O 1.73 -0.49 -2.99; In -0.44 -1.98 2.85", "H's_wavenumbers_cm⁻¹": [3538, 1089, 614], "formation_energy_eV": {"r²SCAN": -0.9, "HSE06": -0.74, "DD-PBE0": -0.38, "HISS": -0.4, "HSE06, relaxed": -0.69}, "of_which_the_images'_correction_in_r²SCAN_eV": 0.1}, {"charge": "0", "searched_without": "any start from the hydroxyl beside trapped electrons, which with one electron may be a form too, and the lowest", "starting_structures": "2, of which 1 trapped their charge elsewhere in the film and 1 gave electrons to the conduction band", "no_form": "r²SCAN found none here, and the hybrids weren't tried."}, {"charge": "−1", "searched_as": "H⁻ on metal", "starting_structures": "45, of which 15 gave electrons to the conduction band and 9 went to another place or bonding", "hydrogen_is": "H on metal", "hydrogen": [{"nearest_O_Å": 2.43, "its_metals": "Ga at 1.56 Å (4 O)", "Bader_charge_e": -0.43}], "from_the_chosen_site_Å": 3.42, "film's_change": {"furthest_move": "O by 1.16 Å", "move_over_0.5_Å": "2 O, 2 In and 1 Ga", "bonds_broken": "2 In–O, 1 Ga–O and 1 Zn–O", "bonds_made": "4 In–O, 1 Ga–O and 1 Zn–O"}, "atoms_within_3.5_Å_xyz": "H 0.00 0.00 0.00; Ga 0.30 0.51 1.45; O -0.44 -2.38 0.19; In -1.02 -1.50 -1.71; O 0.27 2.56 0.40; O -0.64 0.55 -2.49; O -2.27 1.31 -0.24; In 0.45 2.08 -1.61; O -0.14 -0.98 2.60; O 2.13 0.53 1.81; O 2.31 1.10 -1.41; O -0.83 1.67 2.47; Ga 1.30 -2.91 0.36; O 2.69 -1.84 -0.30; Ga -1.62 2.72 0.96; O 0.80 -1.78 -2.83; In 2.52 -0.84 -2.24", "H's_wavenumbers_cm⁻¹": [1856, 854, 596], "highest_filled_Kohn–Sham_level_with_over_8%_on_H,_where_near_or_over_the_valence_edge_eV": {"HISS": -3.26}, "formation_energy_eV": {"r²SCAN": 1.07, "HSE06": 1.12, "DD-PBE0": 0.76, "HISS": 0.91, "HSE06, relaxed": 1.09}, "of_which_the_images'_correction_in_r²SCAN_eV": 0.06, "to_add_for_a_free_energy_eV": {"for its H, against 0.05 bar of H₂": {"100 °C": 0.32}}}, {"charge": "−1", "searched_as": "a hydroxyl beside two trapped electrons", "starting_structures": "95, of which 50 gave electrons to the conduction band, 18 went to another place or bonding and 2 trapped their charge elsewhere in the film. The structure given was relaxed from a minimum of another search in this cell", "hydrogen_is": "a hydroxyl", "hydrogen": [{"nearest_O_Å": 1.021, "next_O_Å": 1.54, "between_those_O_Å": 2.52, "nearest_O's_metals": "Ga at 1.92 Å (3 O), In at 2.28 Å (6 O)", "Bader_charge_e": 0.62}], "trapped_electrons": {"in_a_bond_whose_level_is_mixed_with_r²SCAN's_highest_valence_state,_or_lies_under_it": "In with 4 O (and gains 0.63 e), Ga with 3 O (and gains 0.53 e)", "closest_of_those_metals": "In–Ga at 2.68 Å, against 3.52 in the perfect film"}, "from_the_chosen_site_Å": 3.39, "film's_change": {"furthest_move": "O by 1.61 Å", "move_over_0.5_Å": "5 O, 1 In and 3 Ga", "bonds_broken": "4 In–O, 1 Ga–O and 1 Zn–O", "bonds_made": "5 In–O, 2 Ga–O and 2 Zn–O"}, "atoms_within_3.5_Å_xyz": "H 0.00 0.00 0.00; O -0.21 0.02 -1.00; O 0.81 -0.16 1.29; Ga 0.98 -1.44 -1.39; Ga 1.78 1.38 1.36; In -0.34 2.27 -1.35; O 0.82 2.76 0.38; In -0.47 0.11 2.89; O -2.28 -0.07 1.86; Zn -2.95 0.45 0.14; O -0.24 -2.83 -1.71; O -2.41 2.15 -0.88; O 1.39 1.92 -2.51; O -1.96 -2.88 0.23", "H's_wavenumbers_cm⁻¹": [2659, 1300, 960], "trapped_electrons'_Kohn–Sham_level_eV": {"HSE06": -1.64, "DD-PBE0": -2.44, "HISS": -2.27, "HSE06, relaxed": -1.61}, "formation_energy_eV": {"r²SCAN": 0.57, "HSE06": 0.51, "DD-PBE0": 0.18, "HISS": 0.52, "HSE06, relaxed": 0.39}, "of_which_the_images'_correction_in_r²SCAN_eV": 0.07, "relaxed_at_+1,_in_r²SCAN_at_the_lower_cutoff": {"over_the_form_given_at_+1_eV": 0.12, "film's_furthest_atom_from_its_first_place_Å": 1.23}}], "level_(+1/−1)_from_the_conduction_edge_eV": {"r²SCAN": 0.73, "HSE06": 0.63, "DD-PBE0": 0.28, "HISS": 0.46, "HSE06, relaxed": 0.54}, "that_level_with_each_form_at_−1_eV": {"searched as H⁻ on metal": {"r²SCAN": 0.98, "HSE06": 0.93, "DD-PBE0": 0.57, "HISS": 0.66, "HSE06, relaxed": 0.89}, "searched as a hydroxyl beside two trapped electrons": {"r²SCAN": 0.73, "HSE06": 0.63, "DD-PBE0": 0.28, "HISS": 0.46, "HSE06, relaxed": 0.54}}, "stable_charge_at_the_conduction_edge,_before_any_hop": {"r²SCAN": "+1", "HSE06": "+1", "DD-PBE0": "+1", "HISS": "+1", "HSE06, relaxed": "+1"}, "those_methods_agree_on_it": true, "notes": ["In the first form at −1, the film doesn't go back once the defect is undone, but in r²SCAN stays 0.57 eV over where it began.", "In the second form at −1, the film doesn't go back once the defect is undone, but in r²SCAN stays 0.12 eV over where it began."], "note_on_the_runs": "A run of rough relaxations has up to four, with the time of all and the steps of the longest.", "run_times": ["rough r²SCAN relaxations of a search, in our DFT code, 32 runs (174 to 175 atoms): 60 to 736 s each on 8 vCPUs (AMD EPYC).", "relaxations with a learned potential, and not DFT, 2 runs (175 atoms): 8 to 9 s each on one shared H100.", "r²SCAN relaxation and single point, in our DFT code, 6 runs (174 to 175 atoms): 163 to 429 s each on 8 vCPUs (AMD EPYC, Intel Xeon).", "single points in HSE06, DD-PBE0, HISS, with the search for lower states, in our DFT code, 2 runs (174 to 175 atoms): 39 to 42 s each on one H200.", "HSE06 relaxation and single point, in our DFT code, 2 runs (174 to 175 atoms): 20 to 22 s each on one H200.", "r²SCAN force constants by finite differences, in our DFT code, 3 runs (175 atoms): 277 to 465 s each on 8 vCPUs (AMD EPYC, Intel Xeon).", "single points in HSE06, DD-PBE0, HISS, with the search for lower states, in our DFT code (175 atoms): 742 s on 16 vCPUs (AMD EPYC).", "HSE06 relaxation and single point, in our DFT code (175 atoms): 451 s on 16 vCPUs (AMD EPYC).", "the molecule H₂ in each method, in our DFT code (2 atoms): 179 s on 8 vCPUs (AMD EPYC).", "rough r²SCAN relaxations of a search, in our DFT code, 27 runs (174 to 175 atoms): 179 to 2,857 s each on 4 vCPUs (AMD EPYC, Intel Xeon).", "single points in HSE06, DD-PBE0, HISS, with the search for lower states, in our DFT code (175 atoms): 50 s on one H100.", "HSE06 relaxation and single point, in our DFT code (175 atoms): 30 s on one H100.", "single points in r²SCAN, HSE06, DD-PBE0, HISS, with the search for lower states, in our DFT code (174 atoms): 122 s on one H200.", "single points in HSE06, with the search for lower states, in our DFT code (174 atoms): 36 s on one H200."]}